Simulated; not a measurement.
{"formula": "Li2Ni3TeO8", "space_group": "C2/m", "property": "magnetic ground state among collinear orders", "method": {"name": "r²SCAN+U (U = 2.4 eV on Ni)", "program": "dft", "known_error": "On oxides and halides with a U in our tests, it told rightly whether a magnet has a net moment or is an antiferromagnet in 158 of 184, missed measured ordered moments by 0.3 μB on average, and gave an order to 10 of 11 that really have none. Its competing phases and elements may have used any of our builds. Put on one zero, their energies agreed within 0.13 meV per atom in nine of ten, but about one magnetic run in fifty ended in another state."}, "notes": ["The moments are spins alone, and a site's is that within a sphere whose radius is about 0.4 of its atom's shortest bond.", "A label such as Ni1 counts that element's sites, in the structure's order.", "The values with spin–orbit coupling rest on a further run, with no atom moved and the spins started along c. All the others leave it out.", "In our tests on oxides of divalent Mn or Ni, the gap in r²SCAN with a U was mostly too narrow, by up to 1.8 eV."], "caution": "Some of these results are doubtful; see the notes after them.", "structure": {"cell": {"a": 10.145, "b": 5.816, "c": 6.013, "beta": 125.47}, "sites": [["Li", "4i", 0.3717, 0, 0.5952], ["Ni", "2a", 0, 0, 0], ["Ni", "4e", 0.25, 0.25, 0], ["Te", "2c", 0, 0, 0.5], ["O", "4i", 0.2327, 0, 0.7295], ["O", "4i", 0.241, 0, 0.1863], ["O", "8j", 0.0135, 0.2296, 0.7474]], "relaxed_in": "r²SCAN+U (U = 2.4 eV on Ni)", "starting_structure": "a calculated one from the Materials Project"}, "values": {"magnetic_order": "antiferromagnetic", "kind_of_order_is_decided_in_this_method": true, "net_moment_μB_per_formula_unit": 0.0, "site_moments_μB": {"Ni1": [1.65, -1.65], "Ni2": [1.01, -1.01], "O1": [0.12, -0.12], "O2": [0.11, -0.11], "O3": [0.03, -0.03]}, "with_spin_orbit": {"sizes_of_spin_moments_μB": {"Ni": {"from": 1.01, "to": 1.65}}}, "without_it_on_the_same_k_points": {"sizes_of_spin_moments_μB": {"Ni": {"from": 1.01, "to": 1.66}}}, "list_of_orders": [{"order": "the ground state's order (spins opposed in none of the Ni2–Ni2 pairs at 2.91 Å, none of the Ni1–Ni2 pairs at 2.92 Å and all of the Ni2–Ni2 pairs at 5.14 Å)", "energy_meV_per_magnetic_atom": -1.8}, {"order": "parallel spins", "energy_meV_per_magnetic_atom": 0}, {"order": "spins opposed in none of the Ni2–Ni2 pairs at 2.91 Å, half of the Ni1–Ni2 pairs at 2.92 Å and all of the Ni2–Ni2 pairs at 5.14 Å", "energy_meV_per_magnetic_atom": 1.6}, {"order": "spins opposed in all of the Ni2–Ni2 pairs at 2.91 Å, half of the Ni1–Ni2 pairs at 2.92 Å and none of the Ni2–Ni2 pairs at 5.14 Å", "energy_meV_per_magnetic_atom": 5.0}]}, "ground_state": {"method": "r²SCAN+U", "program": "dft", "energy_above_hull_meV_per_atom": 2}, "notes_on_the_results": {"notes": ["By their coarse meshes of k-points, the list's energies can be several meV off.", "Spins are parallel out to 5.07 Å, and opposed in all of the Ni2–Ni2 pairs at 5.15 Å and in all of the Ni1–Ni2 pairs at 5.20 Å. The spins form alternating (001) layers, 4.9 Å apart.", "This is the lowest state found from ten collinear starts. The list's distances and energies, per Ni, are from rougher runs with fewer k-points, on the structure relaxed from parallel spins. With the two compared states relaxed and with the full k-points, this state lies 1.9 meV per Ni below parallel spins. The list leaves out further states, from +3.2 up.", "The electrons with a U may settle in several states, and this is the lowest that a search found in this cell."]}}